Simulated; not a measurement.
{"formula": "Rb3AgMn2Br9", "space_group": "P-3m1", "property": "Bader charges", "method": {"name": "r²SCAN+U+rVV10 (U = 1.7 eV on Mn), with Bader's analysis of the density", "program": "our DFT code", "known_error": "In our tests on over 100 crystals, our DFT code's and VASP's mean charges of an element differed by 0.01 e in the median, and by about 0.3 e at most, in perchlorates, where our DFT code's match a calculation with all the electrons."}, "notes": ["Sites are numbered by element in the order of the structure's list, and are given only where an element's atoms differ by 0.05 e or more.", "A Bader charge is not an oxidation state: in a salt it's usually smaller, and in an alloy it also counts how the atoms share the space.", "Our own script averages the atoms' charges, and gives any maximum of the density on a bond between two like atoms of a non-metal or metalloid to those atoms.", "Electrons between the atoms, as in an electride, count as an atom's unless the density has a maximum there.", "The remaining notes are on the crystal's structure and ground state.", "r²SCAN+U+rVV10 can choose the wrong magnetic order, or give one to a crystal that really has none."], "caution": "The crystal's structure or ground state is in some doubt; see the notes after the results.", "values": {"mean_charges_e": {"Rb": 0.88, "Ag": 0.63, "Mn": 1.38, "Br": -0.67}, "charges_of_unlike_sites_e": {"Br1": -0.71, "Br2": -0.65}, "mean_basin_volumes_Å3": {"Rb": 29.4, "Ag": 17.5, "Mn": 11.5, "Br": 35.8}}, "structure": {"cell": {"a": 7.515, "c": 9.222}, "sites": [["Rb", "1a", 0, 0, 0], ["Rb", "2d", "1/3", "2/3", 0.3386], ["Ag", "1b", 0, 0, 0.5], ["Mn", "2d", "1/3", "2/3", 0.8323], ["Br", "3e", 0.5, 0, 0], ["Br", "6i", 0.1698, 0.8302, 0.6726]], "relaxed_in": "r²SCAN+U+rVV10 (U = 1.7 eV on Mn)", "starting_structure": "a calculated one from the Alexandria database"}, "ground_state": {"method": "r²SCAN+U+rVV10", "program": "our DFT code", "energy_above_hull_meV_per_atom": 18, "magnetic_order": "ferromagnetic"}, "notes_on_the_results": {"notes": ["The remaining notes are on the crystal's structure and ground state.", "The Mn ions lie on a symmetry axis and, by a rough count from the net moment, may have their d level partly filled, and no run started from a Jahn–Teller distortion that alternates from ion to ion. So r²SCAN+U+rVV10 could have missed a gap that needs such a distortion, or an order of the orbitals or charges.", "The ground state's Fermi level lies about 0.6 eV below a gap of about 1.8 eV, with 1 hole between them for every 15 atoms.", "The crystal comes out as a metal with its U, which suits insulators: a U favours moments, and an order of charges or orbitals that would open a gap can be missed."]}, "run_times": {"this_property": ["Our DFT code, r²SCAN+U+rVV10 single point with Bader charges (15 atoms, 288 k-points, spin-polarised): 83 s on 16 vCPUs (Intel Xeon)."]}}